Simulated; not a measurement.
{"formula": "TlTbIn2Cl6", "space_group": "R3", "property": "refractive index and optical absorption", "method": {"name": "r²SCAN+rVV10 by independent particles, moved to HSE06's gap, without excitons, local fields, phonons or spin–orbit coupling", "program": "our DFT code", "known_error": "We have no test with 4f electrons held in the core, and in our tests on 54 other crystals with direct gaps over 1.2 eV, it missed the refractive index measured below the gap by 3% on average."}, "notes": ["If p, d or f levels of Tl form a band edge, spin–orbit coupling mixes them, which can brighten a weak or forbidden transition, though not one that parity forbids. The 4f electrons of Tb are held in the core, so every transition from or to them is missing, and the real crystal can absorb light below these onsets.", "The onsets share the error of HSE06's gap. In our tests on ten halides of Tl or Pb, HSE06 without spin–orbit coupling missed the measured gap by 0.3 eV on average, either way.", "In our tests on five halides of Tl or Pb, HSE06's gap with the coupling was 0.4 to 1.0 eV narrower than the measured one.", "Coordinates of k are in the reciprocal axes of the conventional cell.", "The remaining notes are on the crystal's structure and ground state.", "Tb is calculated as trivalent, with its 4f electrons held in the core, so their moment and levels are left out. Its PAW file is pslibrary's, regenerated with an added f projector that was set by agreement with VASP.", "The gap in r²SCAN+rVV10 is usually too narrow, but the 4f levels that are left out, above all Pr's and Tb's, can really lie inside a wide gap, and make the real one narrower still.", "With spin–orbit coupling a gap in r²SCAN+rVV10 is usually too narrow, so it needn't be nearer the real one than the gap without.", "The ground state's values with spin–orbit coupling are our DFT code's without it, plus the changes that VASP finds in r²SCAN, since our DFT code can't add it with our PAW files that hold 4f electrons in the core."], "caution": "Some of these results are doubtful; see the notes after them.", "structure": {"cell": {"a": 7.97, "c": 16.498}, "sites": [["Tl", "3a", 0, 0, 0], ["Tb", "3a", 0, 0, 0.4674], ["In", "3a", 0, 0, 0.2272], ["In", "3a", 0, 0, 0.7483], ["Cl", "9b", 0.0172, 0.4152, 0.2106], ["Cl", "9b", 0.0809, 0.6662, 0.0273]], "relaxed_in": "r²SCAN+rVV10", "starting_structure": "a calculated one from the Alexandria database"}, "values": {"refractive_index_at_long_wavelengths": 2.02, "electronic_permittivity": 4.07, "refractive_index_at_589_nm": 2.1, "refractive_index_at_589_nm_by_polarisation": {"across c": 2.08, "along c": 2.13}, "birefringence_at_long_wavelengths": 0.026, "birefringence_at_589_nm": 0.049, "abbe_number": 16, "onset_of_direct_absorption_at_1_per_μm_eV": 3.89, "onset_above_band_gap_eV": 0.12, "onset_of_direct_absorption_at_10_per_μm_eV": 3.94, "direct_absorption_at_589_nm_per_μm": 0, "efficiency_of_an_ideal_solar_cell_0.5_μm_thick_by_direct_absorption_percent": 0.1}, "ground_state": {"method": "r²SCAN+rVV10", "program": "our DFT code", "energy_above_hull_meV_per_atom": 61, "magnetic_order_without_4f_moments": "none"}, "notes_on_the_results": {"notes": ["Every transition is moved up by 0.51 eV, which makes the least direct gap 3.89 eV, as in HSE06. The band gap in HSE06 is 3.77 eV, and without phonons nothing is absorbed between the two.", "The transition across r²SCAN+rVV10's least direct gap, at a point near k = (0.33, −0.07, 1.44), is weak: its Kane energy 2|p|²/m is 0.82 eV, as a mean over polarisations (0.34 across c and 1.8 along c). The first transition at that point whose mean Kane energy is 1 eV or more lies 1.06 eV higher. But absorption is strong just above that gap, so the transition across the least direct gap doesn't describe the edge.", "Up to 11 eV, the mean ε₂, smoothed by 0.1 eV, has peaks of 3.0 at 4.3 eV, 4.3 at 5.1 eV and 6.9 at 6.8 eV.", "Spin–orbit coupling, which is left out, narrows the least direct gap by an estimated 0.16 eV, and may move the onsets by as much.", "The remaining notes are on the crystal's structure and ground state.", "The crystal's relaxation moved far from the starting structure.", "The ground state's band edges weren't searched for again with spin–orbit coupling, so its gap with that may be too wide."]}, "run_times": {"this_property": ["Our DFT code, HSE06 single point with band energies (10 atoms, 3×3×3 k-mesh, bands at 5 k-points): 49 s on 16 vCPUs (AMD EPYC).", "Our DFT code, r²SCAN+rVV10 single point with independent-particle optics (10 atoms, 4×4×4 k-mesh, 105 bands, k·p interpolation between the k-points): 89 s on 4 vCPUs (Intel Xeon).", "Our DFT code, r²SCAN+rVV10 single point with independent-particle optics (10 atoms, 4×4×4 k-mesh, 1 k-point for the optics, 28 empty bands): 56 s on 4 vCPUs (Intel Xeon).", "Together these used 23 vCPU-minutes."]}}